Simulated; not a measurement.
{"material": "HfO2 with La on 12.5% of the cation sites and Mo on 6.25% of the cation sites, stress-free", "series": ["Fluorite oxides with 4 La on cation sites and 2 Mo on cation sites, in a cell of 32 formula units, stress-free: the host changes", "HfO2 with 4 X on cation sites and 2 Mo on cation sites, in a cell of 32 formula units, stress-free: the element X changes", "HfO2 with 2n La on cation sites and n Mo on cation sites, in a cell of 32 formula units, stress-free: the number n changes"], "method": "Plane-wave PAW DFT in our DFT code, with static nuclei, in a neutral periodic cell of 32 formula units, Hf26La4Mo2O64. Structures were searched with the learned potential PET-MAD, which also proposed the steps, and relaxed on r²SCAN+rVV10's forces at the k-point (¼, ¼, ¼). Values in r²SCAN, PBEsol and LDA are each relaxed again in that functional, on its own lattice, and HSE06's are single points on the r²SCAN+rVV10 structures. Energies, gaps and charges are taken on four k-points that include Γ, after a search for lower electronic states, which also tries spin in the main method, and in the others if the gap is narrow. A gap is between the last filled and the first empty level there, a defect's included. The smooth cutoff is centred at 570 eV, or 510 eV in HSE06. The cell's edges are free and its angles held, but for the monoclinic phase's own. The polar phase's long axis is a, its polar and spacer layers alternate along b, and its polar axis is c. Space groups are those of the pure oxides. Each phase was tested for a plateau by relaxing its atoms further, towards 0.001 eV/Å, and then its cell if they moved, and any fall of over 0.5 meV per formula unit was kept. The cations are in one fixed quasi-random arrangement. Coordinations are Hoppe's effective ones, with their weighted bond lengths. The search for the tetragonal phase leans against forms in which Hf and Zr lose their eighth bond, and of two searches for a sevenfold phase, one that keeps it whole is preferred to one that half collapses. Two cells' levels are lined up by the mean electrostatic potential at their O atoms. There is no vibrational, surface or interface energy.", "known_errors": ["The checks against measurements give mean differences, for r²SCAN+rVV10 unless another method is named. Our marks were set beforehand. A value's is in brackets, and changes between compositions or stresses have to be within 50% of their size, with 80% going the right way.", "The polar phase's lattice constants, against measured ones of HfO2 with Ce, Y or Zr and of ZrO2: 0.6% off on 16 values (mark 1%). This met our marks.", "The HSE06 gap, against a film of Hf0.5Zr0.5O2: 6% too high on 1 value (mark 10%). This met our marks.", "The tetragonal phase's energy over the monoclinic's at 0 K, against the heats of that change in hot HfO2 and ZrO2: 28% too high on 2 values (mark 30%); the change is 98% off. This missed our marks.", "Whether the dopants with which one lab found a high remanent polarisation (Y, La, Sr, Ba, Nd, Sm and Er) favour polar over monoclinic HfO2, at 6.25%, more than those with a low one (Al, Ga, In, Mg, Co and Ni): 42 of 42 pairs go the right way. This met our marks. The order within either group wasn't tested.", "Which way HfO2's phases move with more Y, Sr, Ba, Mg or Ce, against experiment: 5 of 6 go the right way. This met our marks. The wrong one is Mg's.", "Other dopants weren't checked, nor the effects of vacancies or strain.", "VASP's r²SCAN+rVV10 differs by 6% on 23 energies (of 36 meV per formula unit on average).", "In undoped crystals, on 33 energies (of 47 meV per formula unit on average), the differences from the RPA are 6% for r²SCAN+rVV10, 33% for r²SCAN, 13% for PBEsol, 35% for LDA and 50% for HSE06.", "A doped cell's stress-free phases are searched twice, the second time harder. So a lower form may remain.", "Another quasi-random arrangement of the dopants changed 84 energies between phases by 24% on average, and 28 meV per formula unit at most."], "doubts": ["Some of these results are doubtful; see the notes after them."], "energy_over_the_polar_phase_meV_per_formula_unit": {"monoclinic (P2₁/c)": {"r²SCAN+rVV10": -19.9, "r²SCAN": -38.9, "PBEsol": -29.1, "LDA": -13.6, "HSE06": -51.5, "methods_agree_on_the_sign": "yes"}, "antipolar orthorhombic (Pbca)": {"r²SCAN+rVV10": 0.4, "r²SCAN": 7.2, "PBEsol": 2.7, "LDA": -1.8, "HSE06": 11.1, "methods_agree_on_the_sign": "too close to tell"}, "tetragonal (P4₂/nmc)": {"r²SCAN+rVV10": -17.1, "r²SCAN": -18.8, "PBEsol": -18.8, "LDA": -19.0, "HSE06": -26.0, "methods_agree_on_the_sign": "yes"}}, "lowest_of_these": {"r²SCAN+rVV10": "monoclinic", "r²SCAN": "monoclinic", "PBEsol": "monoclinic", "LDA": "tetragonal", "HSE06": "monoclinic"}, "r²SCAN+rVV10_over_the_polar_phase_in_two_other_quasi_random_arrangements_searched_once_meV_per_formula_unit": [{"monoclinic": -19.2, "antipolar": 15.9, "tetragonal": 0.0}, {"monoclinic": 10.1, "antipolar": -1.3, "tetragonal": -16.9, "Pbcn": -3.9}], "changes": {"from": "HfO2, stress-free", "the monoclinic (P2₁/c) phase's energy over the polar phase's, in meV per formula unit": {"r²SCAN+rVV10": 24.3, "r²SCAN": 22.8, "PBEsol": 31.7, "LDA": 36.0, "HSE06": 17.8, "methods_agree_on_the_sign": "yes"}, "the antipolar orthorhombic (Pbca) phase's energy over the polar phase's, in meV per formula unit": {"r²SCAN+rVV10": 20.2, "r²SCAN": 23.2, "PBEsol": 19.4, "LDA": 16.8, "HSE06": 24.5, "methods_agree_on_the_sign": "yes"}, "the tetragonal (P4₂/nmc) phase's energy over the polar phase's, in meV per formula unit": {"r²SCAN+rVV10": -98.4, "r²SCAN": -101.5, "PBEsol": -94.1, "LDA": -87.3, "HSE06": -103.2, "methods_agree_on_the_sign": "yes"}, "the polar phase's gap, in eV": {"r²SCAN+rVV10": -2.9, "r²SCAN": -2.85, "PBEsol": -2.54, "LDA": -2.56, "HSE06": -3.08, "methods_agree_on_the_sign": "yes"}, "the polar phase's last filled and first empty levels, in eV": {"HSE06": [0.17, -2.91]}}, "phases": {"polar orthorhombic (Pca2₁)": {"search": "PET-MAD relaxed 51 starts, of which 50 kept this phase, and r²SCAN+rVV10 refined 3.", "r²SCAN+rVV10": {"a_b_c_A": [5.326, 5.106, 5.123], "volume_per_cation_site_A3": 34.82, "by_element": {"La": {"coordination": 6.8, "bond_A": 2.38, "bader_charge_e": 2.15}, "Hf": {"coordination": 6.5, "bond_A": 2.13, "bader_charge_e": 2.72}, "Mo": {"coordination": 4.9, "bond_A": 1.887, "bader_charge_e": 2.83}, "O": {"coordination": 3.1, "bond_A": 2.115, "bader_charge_e": -1.33}}, "mean_anion_shifts_from_fluorite_A": {"tetragonal_along_a": 0.362, "polar_along_c": 0.252, "antipolar_along_c": 0.256}, "rms_shift_from_the_pure_phase_A": 0.18}, "r²SCAN": {"a_b_c_A": [5.354, 5.118, 5.139]}, "PBEsol": {"a_b_c_A": [5.316, 5.102, 5.12]}, "LDA": {"a_b_c_A": [5.259, 5.06, 5.076]}, "gap_eV": {"r²SCAN+rVV10": 2.08, "r²SCAN": 2.13, "PBEsol": 1.84, "LDA": 1.81, "HSE06": 3.06}}, "monoclinic (P2₁/c)": {"search": "PET-MAD relaxed 51 starts, of which 51 kept this phase, and r²SCAN+rVV10 refined 2.", "r²SCAN+rVV10": {"a_b_c_A": [5.467, 5.191, 5.133], "angles_deg": [90.0, 90.0, 96.4], "volume_per_cation_site_A3": 36.19, "by_element": {"La": {"coordination": 6.8, "bond_A": 2.396, "bader_charge_e": 2.16}, "Hf": {"coordination": 6.1, "bond_A": 2.109, "bader_charge_e": 2.72}, "Mo": {"coordination": 5.3, "bond_A": 1.892, "bader_charge_e": 2.89}, "O": {"coordination": 2.9, "bond_A": 2.096, "bader_charge_e": -1.33}}}, "r²SCAN": {"a_b_c_A": [5.497, 5.209, 5.146], "angles_deg": [90.0, 90.0, 96.5]}, "PBEsol": {"a_b_c_A": [5.446, 5.188, 5.152], "angles_deg": [90.0, 90.0, 97.3]}, "LDA": {"a_b_c_A": [5.358, 5.142, 5.132], "angles_deg": [90.0, 90.0, 98.2]}, "gap_eV": {"r²SCAN+rVV10": 2.29, "r²SCAN": 2.31, "PBEsol": 2.04, "LDA": 1.89, "HSE06": 3.25}, "last_filled_and_first_empty_levels'_shifts_from_the_polar_phase_eV": {"HSE06": [-0.07, 0.12]}}, "antipolar orthorhombic (Pbca)": {"search": "PET-MAD relaxed 51 starts, of which 51 kept this phase, and r²SCAN+rVV10 refined 2.", "r²SCAN+rVV10": {"a_b_c_A": [5.287, 5.079, 5.123], "volume_per_cation_site_A3": 34.39, "by_element": {"La": {"coordination": 6.9, "bond_A": 2.381, "bader_charge_e": 2.15}, "Hf": {"coordination": 6.6, "bond_A": 2.136, "bader_charge_e": 2.72}, "Mo": {"coordination": 5.6, "bond_A": 1.929, "bader_charge_e": 2.83}, "O": {"coordination": 3.2, "bond_A": 2.124, "bader_charge_e": -1.33}}}, "r²SCAN": {"a_b_c_A": [5.298, 5.098, 5.14]}, "PBEsol": {"a_b_c_A": [5.28, 5.078, 5.12]}, "LDA": {"a_b_c_A": [5.236, 5.033, 5.074]}, "gap_eV": {"r²SCAN+rVV10": 1.98, "r²SCAN": 2.01, "PBEsol": 1.74, "LDA": 1.72, "HSE06": 2.96}, "last_filled_and_first_empty_levels'_shifts_from_the_polar_phase_eV": {"HSE06": [0.07, -0.04]}}, "tetragonal (P4₂/nmc)": {"search": "PET-MAD relaxed 59 starts, of which 59 kept this phase, and r²SCAN+rVV10 refined 4.", "r²SCAN+rVV10": {"a_b_c_A": [5.307, 5.135, 5.131], "volume_per_cation_site_A3": 34.96, "by_element": {"La": {"coordination": 7.6, "bond_A": 2.425, "bader_charge_e": 2.16}, "Hf": {"coordination": 6.4, "bond_A": 2.129, "bader_charge_e": 2.73}, "Mo": {"coordination": 4.6, "bond_A": 1.838, "bader_charge_e": 2.85}, "O": {"coordination": 3.0, "bond_A": 2.11, "bader_charge_e": -1.33}}, "rms_shift_from_the_pure_phase_A": 0.34, "share_of_Hf_and_Zr_with_eight_bonds_of_those_that_vacancies_allow": 0.35}, "r²SCAN": {"a_b_c_A": [5.337, 5.145, 5.144]}, "PBEsol": {"a_b_c_A": [5.294, 5.133, 5.127]}, "LDA": {"a_b_c_A": [5.227, 5.095, 5.084]}, "gap_eV": {"r²SCAN+rVV10": 2.6, "r²SCAN": 2.65, "PBEsol": 2.29, "LDA": 2.21, "HSE06": 3.63}, "last_filled_and_first_empty_levels'_shifts_from_the_polar_phase_eV": {"HSE06": [-0.07, 0.5]}}, "non-polar orthorhombic (Pbcn)": {"search": "PET-MAD relaxed 51 starts, of which 51 kept this phase, and r²SCAN+rVV10 refined 2.", "not_found": "In r²SCAN+rVV10 it relaxed to a structure nearer to the tetragonal phase. It ended 0.36 Å rms from the pure tetragonal phase, with 2 atoms over 0.7 Å from its sites, and 18% of the way to the antipolar phase. That end lies at -11.6 meV per formula unit from the polar phase."}}, "r²SCAN+rVV10_structure_of_the_polar_phase": {"cell_A": [[10.651, 0.0, 0.0], [0.0, 10.211, 0.0], [0.0, 0.0, 10.245]], "fractional_positions": {"La": "0.0117 0.9989 0.9944; 0.5018 0.4989 0.5103; 0.4926 0.7540 0.7529; 0.7399 0.5023 0.2507", "Hf": "0.0118 0.0098 0.5041; 0.9858 0.2424 0.2513; 0.9900 0.2472 0.7505; 0.0166 0.5066 0.9973; 0.0142 0.5174 0.4993; 0.9784 0.7454 0.2576; 0.9805 0.7418 0.7460; 0.2257 0.0013 0.2580; 0.2348 0.0106 0.7467; 0.2620 0.2427 0.9902; 0.2606 0.2374 0.4998; 0.2304 0.5148 0.7467; 0.2731 0.7420 0.0041; 0.2598 0.7460 0.4988; 0.5268 0.0070 0.0018; 0.5090 0.0030 0.4967; 0.4859 0.2390 0.7541; 0.5127 0.5075 0.9915; 0.4873 0.7448 0.2451; 0.7405 0.0061 0.2507; 0.7350 0.0171 0.7423; 0.7709 0.2404 0.9999; 0.7778 0.2487 0.5099; 0.7389 0.5078 0.7537; 0.7650 0.7342 0.9964; 0.7602 0.7474 0.4994", "Mo": "0.2327 0.5102 0.2454; 0.4876 0.2271 0.2543", "O": "0.1489 0.1508 0.1340; 0.1109 0.1441 0.3801; 0.1366 0.1441 0.6225; 0.1298 0.1564 0.8665; 0.0681 0.4199 0.1865; 0.1911 0.4144 0.4099; 0.0769 0.4070 0.6656; 0.1807 0.4075 0.9234; 0.1518 0.6309 0.1294; 0.1113 0.6440 0.3716; 0.1262 0.6505 0.6223; 0.1122 0.6405 0.8745; 0.0760 0.8957 0.1895; 0.1736 0.9111 0.4307; 0.0618 0.9137 0.6813; 0.1974 0.8933 0.9089; 0.3991 0.1325 0.1293; 0.3597 0.0970 0.3724; 0.3855 0.1205 0.6184; 0.3693 0.0993 0.8773; 0.2984 0.3700 0.1709; 0.4200 0.3193 0.3893; 0.3272 0.3549 0.6573; 0.4253 0.3384 0.9265; 0.3864 0.5986 0.1306; 0.3430 0.6111 0.3589; 0.3556 0.6170 0.6269; 0.3623 0.5997 0.8837; 0.3178 0.8454 0.1831; 0.4302 0.8364 0.4279; 0.3137 0.8657 0.6526; 0.4363 0.8387 0.9625; 0.6437 0.1373 0.1220; 0.5989 0.1381 0.3583; 0.6390 0.1590 0.6172; 0.6152 0.1424 0.8717; 0.5429 0.3697 0.1727; 0.6740 0.3842 0.4325; 0.5735 0.4074 0.7147; 0.6820 0.4049 0.9512; 0.6185 0.6458 0.1181; 0.6143 0.6653 0.3759; 0.6525 0.6361 0.6257; 0.6285 0.6302 0.8810; 0.5697 0.9139 0.1820; 0.6802 0.9201 0.4303; 0.5698 0.9387 0.6695; 0.6769 0.9038 0.9175; 0.8827 0.1055 0.1385; 0.8609 0.1165 0.3793; 0.8909 0.1116 0.6278; 0.8582 0.1194 0.8653; 0.8395 0.3349 0.1596; 0.9345 0.3538 0.4200; 0.8294 0.3478 0.6769; 0.9395 0.3408 0.9232; 0.9004 0.6228 0.1174; 0.8713 0.6208 0.3864; 0.8879 0.6077 0.6274; 0.8682 0.5921 0.8773; 0.8157 0.8434 0.1710; 0.9236 0.8555 0.4209; 0.8148 0.8485 0.6705; 0.9150 0.8242 0.9110"}}, "notes_on_the_results": {"doubts": ["The cell that is listed as the monoclinic phase is strongly distorted, and lies 38% of the way to the tetragonal phase.", "The cell that is listed as tetragonal is so only on average. It has distorted with the cell's own period, and only 35% of the Hf and Zr that could have eight bonds keep them. An undistorted tetragonal phase would lie higher."]}, "run_times": ["one phase's search with PET-MAD, and its r²SCAN+rVV10 relaxations in our DFT code, 20 runs (96 atoms): 120 to 977 s each on 8 vCPUs (AMD EPYC, Intel Xeon).", "tighter r²SCAN+rVV10 relaxations of the phases in our DFT code, 13 runs (96 atoms): 53 to 256 s each on 8 vCPUs (AMD EPYC, Intel Xeon).", "r²SCAN+rVV10 single points in our DFT code, with a search for lower electronic states and Bader charges (96 atoms): 2,200 s on 8 vCPUs (AMD EPYC).", "the phases, bands and saddle relaxed again in r²SCAN, in our DFT code, with steps from PET-MAD (96 atoms): 2,567 s on 8 vCPUs (AMD EPYC).", "tighter r²SCAN relaxations of the phases in our DFT code (96 atoms): 291 s on 8 vCPUs (AMD EPYC).", "r²SCAN single points in our DFT code, with a search for lower electronic states (96 atoms): 575 s on 8 vCPUs (AMD EPYC).", "the phases, bands and saddle relaxed again in PBEsol, in our DFT code, with steps from PET-MAD (96 atoms): 1,899 s on 8 vCPUs (AMD EPYC).", "tighter PBEsol relaxations of the phases in our DFT code (96 atoms): 209 s on 8 vCPUs (Intel Xeon).", "PBEsol single points in our DFT code, with a search for lower electronic states (96 atoms): 271 s on 8 vCPUs (Intel Xeon).", "the phases, bands and saddle relaxed again in LDA, in our DFT code, with steps from PET-MAD (96 atoms): 3,200 s on 8 vCPUs (AMD EPYC).", "tighter LDA relaxations of the phases in our DFT code (96 atoms): 353 s on 8 vCPUs (AMD EPYC).", "LDA single points in our DFT code, with a search for lower electronic states (96 atoms): 186 s on 8 vCPUs (AMD EPYC).", "HSE06 single points in our DFT code, with a search for lower electronic states, 4 runs (96 atoms): 15 to 96 s each on one H100.", "r²SCAN+rVV10 single points in our DFT code, with a search for lower electronic states, 2 runs (96 atoms): 255 to 313 s each on 8 vCPUs (AMD EPYC)."]}